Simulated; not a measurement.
{"material": "Mg₂Er on 4H-SiC(0001)", "family": "contacts to silicon carbide", "design": {"semiconductor": "4H-SiC", "face": "(0001)", "contact": "Mg2Er"}, "name": "Mg₂Er on 4H-SiC(0001)", "semiconductor": "4H-SiC", "semiconductor_face": "(0001)", "contact": "Mg2Er", "contact_structure": "relaxed from COD 1524755", "contact_space_group": "P6_3/mmc", "spin": "none, so any magnetic order is left out", "terminating_element": null, "segregated_element": null, "method": "Periodic cells of alternating semiconductor and contact, each with two interfaces and its own orientation of the contact, which takes the strain. The learned potential PET-MAD chose each cell's endings and arrangement. Our DFT code then relaxed all but the semiconductor's middle in r²SCAN (PAW, 480 eV). A barrier joins r²SCAN's Fermi level to the bulk's HSE06 band edges through the electrostatic potential in that middle, with spin–orbit coupling in the valence edge. It is the named face's, and the interface energy is the mean of that face's and the opposite one's. The interface energy is against the bulk semiconductor and the strained contact, whose strain energy is the learned potential's, at the chemical potentials given, which are in the middle of any range that is left free, and against the pure element for any added atoms. That with no reservoir has each cell at the potentials that favour it least, of those that the two crystals allow. A relaxation has settled once its forces are under 0.12 eV/Å and the next step promises under 0.03 eV, or once they are under 0.35 eV/Å and two steps have gained under 0.03 eV.", "check_against_measurements": {"summary": "This method failed its comparison with measurements on such contacts. Against 8 published barriers of cleanly laid or reacted contacts on bare 6H-SiC, it was 0.39 eV off (root mean square), and 0.18 eV too high on average. Seven more, on oxygen-covered 3C-SiC, were 0.71 eV too low. Over all 15, the difference between two contacts was 0.51 eV off, which is worse than the 0.41 eV of predicting none, and had the right sign in only 12 of 23 pairs that differ by 0.2 eV or more. Most compounds, and interface energies, are unchecked. The calculated gaps are 0.11 to 0.14 eV under the measured ones in Hara's thesis (Kyoto University). So these values are this method's, and aren't known to be a real contact's.", "properties": {}}, "known_limit": "Where our DFT code holds a lanthanide's 4f shell in the core, it uses pslibrary's PAW files with an added f projector. That projector was set by agreement with VASP, so a repeat in VASP isn't wholly independent.", "notes": ["with one cell, the barrier is that of the arrangement found, and another search could give a different one", "on this polar face the barrier is rough, as the potential's slope in the semiconductor's middle is followed in a straight line to the face", "the 4f electrons of Er are held in the core, as for a trivalent atom", "every interface is clean and at 0 K; the search lets the outer 3 to 4 Å of each crystal mix, which for a reactive metal can take up most or all of the contact, as that may be only 11 Å thick", "the search is short and can miss the lowest arrangement, and the barriers have no image lowering or band bending", "the k-mesh is shifted to leave out the zone's centre, so states at a band's very edge aren't sampled; a negative barrier means that the Fermi level lies in the band, and its size is rough", "VASP supplied the band edges' small steps from the k-mesh to the true extrema, and the spin–orbit shift", "the learned potential was given Y in place of Er", "the search could add or remove outer atoms, so the element that meets the contact needn't be the one that usually ends this face"], "electron_barrier_eV": 2.16, "hole_barrier_eV": 0.98, "hse06_band_gap_eV": 3.14, "interface_energy_J_per_m2": 0.9, "interface_energy_with_no_reservoir_J_per_m2": 1.03, "values_are": "means over the cells", "cells_without_a_result": 0, "barrier_standard_error_eV": 0.27, "barrier_standard_error_is": "from the 0.27 eV by which such a contact's cells usually scatter", "chemical_potentials_against_the_elements_eV": {"Si": -0.36, "C": -0.36, "Mg": -0.06, "Er": -0.13}, "cells": [{"contact_face": "(0001)", "contact_strains_percent": [2.5, 2.5], "area_angstrom2": 32.8, "formula": "C36Er8Mg13Si35", "electron_barrier_eV": 2.16, "hole_barrier_eV": 0.98, "interface_energy_J_per_m2": 0.9, "rough_electron_barrier_at_the_opposite_face_eV": 1.5, "k_mesh": [6, 6, 1], "largest_force_eV_per_angstrom": 0.047, "relaxation_settled": true, "thickest_mixed_layer_angstrom": 0.0, "contact_atoms": 21, "contact_atoms_over_3.6_angstrom_from_the_semiconductors": 15, "structure_from_the_learned_potential": {"lattice_angstrom": [[6.152, 0.0, 0.0], [-3.076, 5.327, 0.0], [0.028, -1.777, 39.474]], "species": ["Mg", "Mg", "Mg", "Er", "Mg", "Er", "C", "C", "C", "C", "Si", "Si", "Si", "Si", "C", "C", "C", "C", "Si", "Si", "Si", "Si", "C", "C", "C", "C", "Si", "Si", "Si", "Si", "C", "C", "C", "C", "Si", "Si", "Si", "Si", "C", "C", "C", "C", "Si", "Si", "Si", "Si", "C", "C", "C", "C", "Si", "Si", "Si", "Si", "C", "C", "C", "C", "Si", "Si", "Si", "Si", "C", "C", "C", "C", "Si", "Si", "Si", "Si", "C", "C", "C", "C", "Si", "Si", "Si", "Er", "Mg", "Er", "Mg", "Mg", "Mg", "Er", "Mg", "Er", "Mg", "Mg", "Mg", "Er", "Mg", "Er"], "cartesian_positions_angstrom": [[1.518, 4.474, -14.887], [3.083, 1.767, -14.878], [-0.046, 1.764, -14.883], [-1.553, 4.446, -12.535], [1.518, 2.676, -12.509], [4.604, 0.89, -12.071], [-0.018, 5.316, -10.449], [-3.064, 5.317, -10.45], [-1.54, 2.679, -10.449], [1.536, 2.662, -10.352], [1.536, 4.403, -9.785], [0.03, 1.791, -9.786], [3.042, 1.792, -9.785], [-1.54, 4.436, -9.739], [1.537, 4.444, -7.878], [3.08, 1.771, -7.878], [-0.008, 1.77, -7.878], [-1.54, 4.438, -7.857], [3.07, 3.547, -7.244], [4.612, 0.885, -7.248], [1.537, 0.892, -7.244], [0.004, 3.546, -7.245], [0.002, 3.55, -5.351], [1.538, 0.888, -5.35], [3.075, 3.55, -5.349], [4.614, 0.887, -5.351], [1.538, 4.439, -4.727], [3.077, 1.774, -4.727], [-1.537, 4.438, -4.728], [-0.001, 1.774, -4.727], [1.538, 4.44, -2.836], [3.076, 1.776, -2.836], [-1.538, 4.44, -2.836], [0.0, 1.776, -2.836], [0.0, 0.0, -2.205], [-1.538, 2.664, -2.205], [3.076, 0.0, -2.205], [1.538, 2.664, -2.205], [0.0, 0.0, -0.312], [-1.538, 2.664, -0.312], [3.076, 0.0, -0.312], [1.538, 2.664, -0.312], [1.538, 4.44, 0.312], [3.076, 1.776, 0.312], [-1.538, 4.44, 0.312], [0.0, 1.776, 0.312], [1.538, 4.44, 2.199], [3.076, 1.776, 2.199], [-1.538, 4.44, 2.199], [0.0, 1.776, 2.199], [0.0, 3.552, 2.83], [1.538, 0.888, 2.83], [3.076, 3.552, 2.83], [4.614, 0.888, 2.83], [0.002, 3.552, 4.724], [1.539, 0.888, 4.726], [3.076, 3.552, 4.724], [4.615, 0.888, 4.724], [1.539, 4.44, 5.352], [3.078, 1.776, 5.352], [-1.537, 4.439, 5.352], [0.0, 1.776, 5.352], [1.539, 4.442, 7.232], [-1.538, 4.442, 7.24], [0.0, 1.778, 7.24], [3.076, 1.778, 7.24], [-1.538, 2.667, 7.85], [0.014, 5.322, 7.895], [3.063, 5.322, 7.896], [1.538, 2.681, 7.895], [1.536, 2.639, 9.743], [3.051, 0.015, 9.743], [0.02, 0.016, 9.744], [4.612, 2.665, 9.8], [0.032, 1.759, 10.3], [3.042, 1.758, 10.3], [-1.54, 4.479, 10.302], [1.533, 4.44, 11.212], [1.537, 0.886, 12.563], [-1.537, 2.665, 12.848], [1.539, 2.724, 14.935], [3.026, 5.302, 14.937], [0.051, 5.302, 14.938], [-1.535, 2.668, 16.674], [1.543, 0.893, 17.353], [1.543, 4.443, 17.95], [-1.528, 4.398, 19.779], [-0.032, 1.804, 19.782], [3.123, 1.803, 19.78], [1.546, 4.442, 21.591], [1.548, 0.891, 22.206], [-1.529, 2.67, 22.889]]}, "structure_relaxed_in_r2scan": {"lattice_angstrom": [[6.152, 0.0, 0.0], [-3.076, 5.327, 0.0], [0.022, -1.779, 39.331]], "species": ["Mg", "Mg", "Mg", "Er", "Mg", "Er", "C", "C", "C", "C", "Si", "Si", "Si", "Si", "C", "C", "C", "C", "Si", "Si", "Si", "Si", "C", "C", "C", "C", "Si", "Si", "Si", "Si", "C", "C", "C", "C", "Si", "Si", "Si", "Si", "C", "C", "C", "C", "Si", "Si", "Si", "Si", "C", "C", "C", "C", "Si", "Si", "Si", "Si", "C", "C", "C", "C", "Si", "Si", "Si", "Si", "C", "C", "C", "C", "Si", "Si", "Si", "Si", "C", "C", "C", "C", "Si", "Si", "Si", "Er", "Mg", "Er", "Mg", "Mg", "Mg", "Er", "Mg", "Er", "Mg", "Mg", "Mg", "Er", "Mg", "Er"], "cartesian_positions_angstrom": [[1.542, 4.477, -14.833], [3.11, 1.754, -14.832], [-0.032, 1.749, -14.833], [-1.543, 4.441, -12.493], [1.548, 2.656, -12.458], [4.604, 0.892, -11.999], [-0.024, 5.317, -10.462], [-3.06, 5.317, -10.464], [-1.542, 2.688, -10.462], [1.534, 2.665, -10.332], [1.534, 4.401, -9.778], [0.031, 1.797, -9.778], [3.037, 1.798, -9.776], [-1.542, 4.441, -9.73], [1.536, 4.451, -7.878], [3.082, 1.771, -7.877], [-0.011, 1.771, -7.878], [-1.541, 4.44, -7.864], [3.068, 3.549, -7.244], [4.612, 0.888, -7.239], [1.536, 0.895, -7.244], [0.003, 3.549, -7.245], [-0.0, 3.551, -5.352], [1.537, 0.889, -5.351], [3.074, 3.552, -5.351], [4.612, 0.888, -5.345], [1.537, 4.44, -4.723], [3.075, 1.776, -4.722], [-1.539, 4.44, -4.725], [-0.002, 1.776, -4.723], [1.538, 4.44, -2.836], [3.076, 1.776, -2.836], [-1.538, 4.44, -2.836], [0.0, 1.776, -2.836], [0.0, 0.0, -2.205], [-1.538, 2.664, -2.205], [3.076, 0.0, -2.205], [1.538, 2.664, -2.205], [0.0, 0.0, -0.312], [-1.538, 2.664, -0.312], [3.076, 0.0, -0.312], [1.538, 2.664, -0.312], [1.538, 4.44, 0.312], [3.076, 1.776, 0.312], [-1.538, 4.44, 0.312], [0.0, 1.776, 0.312], [1.538, 4.44, 2.199], [3.076, 1.776, 2.199], [-1.538, 4.44, 2.199], [0.0, 1.776, 2.199], [0.0, 3.552, 2.83], [1.538, 0.888, 2.83], [3.076, 3.552, 2.83], [4.614, 0.888, 2.83], [-0.0, 3.552, 4.721], [1.538, 0.888, 4.727], [3.076, 3.552, 4.721], [4.614, 0.888, 4.721], [1.538, 4.44, 5.351], [3.078, 1.777, 5.353], [-1.538, 4.438, 5.354], [-0.002, 1.777, 5.354], [1.537, 4.44, 7.232], [-1.538, 4.438, 7.244], [-0.002, 1.778, 7.244], [3.077, 1.778, 7.243], [-1.538, 2.664, 7.859], [0.009, 5.323, 7.885], [3.066, 5.323, 7.886], [1.538, 2.675, 7.886], [1.538, 2.633, 9.747], [3.048, 0.017, 9.746], [0.027, 0.017, 9.747], [4.614, 2.665, 9.81], [0.025, 1.762, 10.338], [3.051, 1.762, 10.335], [-1.538, 4.469, 10.336], [1.538, 4.44, 11.154], [1.539, 0.889, 12.505], [-1.536, 2.664, 12.738], [1.531, 2.724, 14.868], [3.023, 5.308, 14.87], [0.044, 5.305, 14.878], [-1.544, 2.672, 16.62], [1.536, 0.894, 17.302], [1.541, 4.443, 17.893], [-1.533, 4.387, 19.72], [-0.037, 1.804, 19.724], [3.129, 1.807, 19.72], [1.564, 4.432, 21.497], [1.558, 0.883, 22.128], [-1.513, 2.656, 22.818]]}}], "notes_on_the_results": {"notes": ["the search could add or remove atoms at the chemical potentials given, as if from a reservoir, and the interface energy includes what that gained; had the two crystals been their only source, with pure elements left over, the same cells would give 1.03 J/m², or less if those elements reacted in turn"]}, "run_times": ["structure search with the learned potential PET-MAD (92 atoms): 323 s on 16 vCPUs (Intel Xeon).", "r²SCAN relaxation in our DFT code (92 atoms): 135 s on 16 vCPUs (AMD EPYC).", "r²SCAN single point in our DFT code (92 atoms): 236 s on 16 vCPUs (AMD EPYC)."]}